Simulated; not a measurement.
{"formula": "Sc2IrPt3Si4", "space_group": "P-4m2", "property": "plasma frequency and Fermi velocity", "method": {"name": "r²SCAN", "program": "The DFT code and BoltzTraP2 26.3.1", "known_error": "In our tests on 28 metals, its plasma frequencies missed the measured ones by 13% in the median and were mostly too high, most of all in the magnets Fe and FeSn, at 1.7 and 2.6 times the measured."}, "notes": ["BoltzTraP2 interpolated the bands from 780 irreducible k-points. The sums over the Fermi surface are at 300 K, without spin–orbit coupling. The plasma frequency is Drude's, unscreened. All electrons are taken to have one mean free path λ, which isn't calculated. Correlations that make electrons heavier are left out."], "structure": {"cell": {"a": 3.949, "c": 10.285}, "sites": [["Sc", "2g", 0, 0.5, 0.2388], ["Ir", "1a", 0, 0, 0], ["Pt", "1b", 0.5, 0.5, 0], ["Pt", "2g", 0, 0.5, 0.6355], ["Si", "1c", 0.5, 0.5, 0.5], ["Si", "1d", 0, 0, 0.5], ["Si", "2g", 0, 0.5, 0.8628]], "relaxed_in": "r²SCAN", "starting_structure": "a calculated one from the Alexandria database"}, "values": {"plasma_frequency_eV": 4.37, "rms_fermi_velocity_1e5_m_per_s": 5.66, "resistivity_times_mean_free_path_1e-16_ohm_m2": 15.1, "lowest_plasma_frequency_eV": 4.27, "highest_plasma_frequency_eV": 4.57, "resistivity_times_mean_free_path_along_best_axis_1e-16_ohm_m2": 14.7, "resistivity_times_mean_free_path_along_worst_axis_1e-16_ohm_m2": 15.3}, "ground_state": {"method": "r²SCAN", "program": "dft", "energy_above_hull_meV_per_atom": 33, "magnetic_order": "none"}, "notes_on_the_results": {"notes": ["The plasma frequency is 4.27 eV in the ab plane and 4.57 along c, with a root mean square of 4.37. On their own k-mesh, these sums have 0.37 states per eV and atom at the Fermi level.", "The resistivity times λ is 15.3 × 10⁻¹⁶ Ω m² in the ab plane and 14.7 along c, with a harmonic mean of 15.1."]}, "run_times": {"this_property": ["r²SCAN single point with band energies (10 atoms, 294 k-points, bands at 56 k-points): 20 s on 4 vCPUs (AMD EPYC).", "r²SCAN single point with band energies, 6 runs (10 atoms, 294 k-points): from 13 s (bands at 315 k-points) to 24 s (bands at 780 k-points) on 16 vCPUs (AMD EPYC), summing to 1.8 min.", "BoltzTraP2, band interpolation and Boltzmann transport, 4 runs (10 atoms, 4 bands): from 3 s (140 irreducible k-points) to 6 s (780 irreducible k-points) on 4 vCPUs (AMD EPYC), summing to 20 s.", "Together these used 31 vCPU-minutes."]}}